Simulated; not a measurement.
{"formula": "SiC", "space_group": "R3m", "property": "point defect", "of": {"defect": "P on C's site", "site": ["C", "3a", 0, 0, 0.3167]}, "method": {"name": "r²SCAN supercell at one k-point, searched from several starting structures in PBEsol, corrected for its size, and set against HSE06's band edges", "program": "VASP 6.6.1, with our DFT code for the band edges and the permittivity, and pydefect 0.10.1 for the correction", "known_error": "Twenty donors' levels were 0.15 eV from measured ones on average, but the seven deeper than 0.1 eV were 0.4 off and the worst 1.4; formation energies were 0.5 eV off for Schottky and Frenkel pairs, nearly all in halides, and a like calculation of neutral oxygen vacancies was 0.8 eV off."}, "notes": ["Charges from +1 to −1 were calculated, in a supercell of 120 atoms whose images lie 10.7 Å apart. There, at one mean-value k-point, away from Γ, VASP relaxed ten defect structures with PBEsol, and then, with r²SCAN, the best at each charge that the defect held. A relaxation stops, often at its first step in the second functional, once it is predicted to gain under 4 meV more in the first or 8 meV in the second, and that gain is counted. One that runs out of steps may have up to 50 meV left. The size correction (after Kumagai and Oba) uses a static permittivity of 9.8 to 10.3 by axis. Of three sites it is on the one that is lowest at a charge of +1, by 0.02 and 0.08 eV in PBEsol. Its other charges were started only there, and on another site its levels may differ. Of the five sites that C has, only three were calculated.", "The remaining notes are on the crystal's structure and ground state.", "The gap in r²SCAN is typically 20 to 30% too narrow, by our tests."], "caution": "Some of these results are doubtful; see the notes after them.", "structure": {"cell": {"a": 3.078, "c": 37.775}, "sites": [["Si", "3a", 0, 0, 0], ["Si", "3a", 0, 0, 0.1334], ["Si", "3a", 0, 0, 0.2668], ["Si", "3a", 0, 0, 0.5334], ["Si", "3a", 0, 0, 0.7334], ["C", "3a", 0, 0, 0.05], ["C", "3a", 0, 0, 0.1833], ["C", "3a", 0, 0, 0.3167], ["C", "3a", 0, 0, 0.5835], ["C", "3a", 0, 0, 0.7835]], "relaxed_in": "r²SCAN", "starting_structure": "a calculated one from the Materials Project"}, "values": {"host_band_gap_eV": 2.85, "stable_charges": [1, 0], "transition_levels": [{"charges": "+1/0", "above_valence_band_eV": 2.81, "below_conduction_band_eV": 0.05, "kind": "shallow donor"}], "formation_energy_with_fermi_level_at_valence_band_top_eV": {"+1": -0.07, "0": 2.74}, "formation_energy_with_fermi_level_in_mid_gap_eV": 1.36, "growth_for_these_energies": {"favours_the_defect": "most", "chemical_potentials_from_elements_at_0_K_eV": {"P": -0.11, "C": -0.35}, "in_equilibrium_with": ["solid SiP from the Materials Project"]}}, "measured": ["Measured on SiC (6H, P63mc): defect level below the conduction band 110 meV (for P, donor, cubic sites, electrical measurements).", "Measured on SiC (6H, P63mc): defect level below the conduction band 73.5 meV (for P, donor, one of three levels).", "Measured on SiC (6H, P63mc): defect level below the conduction band 80 meV (for P, donor, hexagonal site).", "Measured on SiC (4H, P63mc): defect level below the conduction band 120 meV, or 0.12 eV (for P, donor, cubic site).", "Measured on SiC (4H, P63mc): defect level below the conduction band 0.054 eV (for P, donor, shallower of two levels).", "Measured on SiC (4H, P63mc): defect level below the conduction band 53 meV, or 0.053 eV (for P, donor, hexagonal site, electrical measurements)."], "ground_state": {"method": "r²SCAN", "program": "our DFT code", "energy_above_hull_meV_per_atom": 0, "magnetic_order": "none"}, "notes_on_the_results": {"notes": ["Aligned by the mean electrostatic potential, HSE06's valence-band top lies 0.49 eV below r²SCAN's, and its conduction-band bottom 0.03 eV above r²SCAN's, whose gap is 2.34 eV with the supercell's settings. Unless it is said below, a deep level stays put while those edges move, so its depth changes by that edge's shift.", "The level (+1/0) is shallow: no deeper state of its electron was found by a search that began in PBEsol, and a hydrogen-like model with a calculated band mass of 0.36 free-electron masses binds it by roughly 0.049 eV.", "At a charge of +1, it has 4 Si at 2.14 Å, where C had 4 Si at 1.89 Å.", "At a charge of −1 the extra electrons spread widely from each of the search's usual starting structures that settled in PBEsol, whose conduction band lies too low. So four distorted starting structures were relaxed again at a k-point where that band lies 0.66 eV higher. None gave a settled structure with those electrons localised in the gap. A DX centre isn't ruled out.", "With the Fermi level less than 0.07 eV above the valence-band top its energy is below zero, so it would form until it had pushed the Fermi level back.", "Only the nearest neighbours are listed, so longer bonds may be left out. HSE06 often makes so wide a gap too narrow, by a few tenths of an eV or, in the widest, by over 2 eV, so levels may lie further from one edge or both than is given, and one just inside the true gap may be missed. The edges' error also passes into the formation energies of charged states, and of those with a shallow or localised carrier.", "The remaining notes are on the crystal's structure and ground state.", "Another structure of this formula is level with the crystal within the error of its estimate. The estimate rests on a stored DFT result in VASP's r²SCAN, shifted by a fit to the scale of our DFT code's r²SCAN. Only the shift depends on a structure that a learned potential relaxed."]}, "run_times": {"this_property": ["Our DFT code, r²SCAN single point (10 atoms, 121 k-points): 5 s on 4 vCPUs (AMD EPYC).", "Our DFT code, HSE06 single point with band energies (10 atoms, 121 k-points, bands at 2 k-points): 2.6 min on 16 vCPUs (AMD EPYC).", "Our DFT code, r²SCAN single point with band energies (10 atoms, 200 k-points, bands at 4 k-points): 7 s on 4 vCPUs (AMD EPYC).", "Our DFT code, r²SCAN DFPT Γ-point phonons, permittivity and Born charges with their ground state (10 atoms, 121 k-points, 256-point k-mesh for the density and further k-points of its own for the field's response): 18 s on 16 vCPUs (AMD EPYC).", "pydefect, finite-size charge corrections, 9 runs: 2 to 3 s each on 4 vCPUs (Intel Xeon), summing to 19 s.", "Its runs, timed or not, include those on the perfect crystal, and any on an element, but not those behind its hull of competing phases."]}}